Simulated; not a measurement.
{"formula": "AuOCl", "space_group": "R-3", "property": "relaxed structure and formation energy", "method": {"name": "r²SCAN", "program": "our DFT code", "known_error": "On oxides and halides in our tests, it missed measured formation enthalpies by 0.07 eV per atom and volumes by 1% on average. Its competing phases and elements may have used any of our builds. Put on one zero, their energies agreed within 0.13 meV per atom in nine of ten, but about one magnetic run in fifty ended in another state."}, "notes": ["A learned potential took the relaxation's first steps, and DFT finished it. No distortion of lower symmetry was looked for, except any that an order of spins or orbitals brings, so the crystal may be unstable against one.", "The values with spin–orbit coupling rest on a further run, with no atom moved. All the others leave it out. In our tests on six compounds, our DFT code and VASP differed by 0.01 eV per atom on average in the coupling's effect on the formation energy.", "The hull is built from a list of measured and predicted phases of these elements, in the same method. Most of those were relaxed by a learned potential and then loosely by DFT, which in a few left the potential's cell as it was.", "In our tests the cohesive energies of 22 transition metals missed by 0.4 eV per atom on average, and a compound carries its elements' errors in proportion.", "The formation energy is relative to fcc Au, O₂ molecules and Cl₂ molecules.", "Our list of phases has no other structure of this formula, so none was compared.", "In our tests on compounds of Rh, Ir, Pd, Pt or Au with oxygen or a halogen, the gap in r²SCAN was typically 30 to 50% narrower than HSE06's, which may itself be too wide."], "values": {"formation_energy_eV_per_atom": -0.294, "energy_above_hull_meV_per_atom": 0, "cohesive_energy_eV_per_atom": 2.81, "band_gap_eV": 1.3, "gap_is_direct": false, "least_direct_gap_eV": 1.44, "density_g_per_cm3": 7.08, "volume_Å3_per_atom": 19.42, "magnetic_order": "none", "formation_energy_with_spin_orbit_eV_per_atom": -0.32, "band_gap_with_spin_orbit_eV": 1.31, "least_direct_gap_with_spin_orbit_eV": 1.41, "dimensions_of_bonding": 3, "is_polar": false, "nearest_neighbours_Å": {"Au–O": 2.0, "Au–Cl": 2.25}, "neighbours": {"Au": "3 O (1 at 2.00, 1 at 2.02 and 1 at 2.07 Å) and 1 Cl at 2.25 Å [AuO₃Cl square, angles 81 to 95°]", "O": "3 Au (1 at 2.00, 1 at 2.02 and 1 at 2.07 Å)", "Cl": "1 Au at 2.25 Å"}, "shortest_distances_of_other_pairs_Å": {"Au–Au": 3.1}, "lowest_mixture_of_other_formulas": [{"formula": "Au2O3", "space_group": "Fdd2", "share_of_atoms": 0.556, "formation_energy_eV_per_atom": -0.144, "structure_is_from": "the Materials Project"}, {"formula": "AuCl3", "space_group": "P2_1/c", "share_of_atoms": 0.444, "formation_energy_eV_per_atom": -0.417, "structure_is_from": "the Materials Project"}], "energy_above_that_mixture_meV_per_atom": -29}, "measured": ["Measured at an unlisted temperature: a = 13.624 Å and c = 6.376 Å (Jones et al., Acta Crystallographica B, 1979; COD 2105387). The relaxed volume is 2.3% larger. In the measured cell, the relaxed fractional coordinates put every atom within 0.03 Å of its measured place.", "Measured: volume 18.98 Å³/atom (diffraction)."], "structure": {"cell": {"a": 13.684, "c": 6.468}, "sites": [["Au", "18f", 0.0588, 0.4698, 0.1733], ["O", "18f", 0.0118, 0.5857, 0.1165], ["Cl", "18f", 0.0681, 0.1822, 0.8009]], "relaxed_in": "r²SCAN", "before_relaxation": {"source": "a measured one from the Crystallography Open Database", "space_group": "R-3", "cell": {"a": 13.624, "c": 6.376}, "sites": [["Au", "18f", 0.059, 0.4702, 0.1735], ["O", "18f", 0.0113, 0.5856, 0.1205], ["Cl", "18f", 0.0682, 0.1813, 0.8035]]}}, "notes_on_the_results": {"notes": ["Through its 3 O and 1 Cl, Au shares an edge with 1 Au, and corners with 4 Au (Au–O–Au 113 to 121°).", "The relaxed crystal is itself among the listed phases, one from the Materials Project, and the Materials Project or the COD lists a sample in its space group.", "No moments survive from a start with parallel spins.", "The band gap is indirect, from a point near k = (0.38, −0.3, 0.4) to a point near k = (0, 1, 0.06). The least direct gap lies at a point near k = (0.04, 0.94, 0.06). Here k is in the reciprocal axes of the conventional cell."]}, "run_times": {"relaxation_and_ground_state": ["Our DFT code, r²SCAN single point, 2 runs (18 atoms): 8 s (3×3×3 k-mesh) and 23 s (32 k-points, spin-polarised) on 4 vCPUs (AMD EPYC).", "Our DFT code, r²SCAN single point (18 atoms, 128 k-points): 7 s on 16 vCPUs (AMD EPYC).", "Our DFT code, r²SCAN relaxation (18 atoms, 32 k-points, 5 steps): 9 s on 16 vCPUs (AMD EPYC).", "Our DFT code, r²SCAN single point with band energies, 3 runs (18 atoms, 32 k-points): from 8 s (bands at 41 k-points) to 13 s (bands at 45 k-points) on 16 vCPUs (AMD EPYC), summing to 31 s.", "Our DFT code, r²SCAN single point with band energies (18 atoms, 32 k-points, bands at 4 k-points): 13 s on 4 vCPUs (AMD EPYC).", "Our DFT code, r²SCAN+SOC single point with band energies (18 atoms, 3×3×3 k-mesh, bands at 11 k-points): 14 s on 16 vCPUs (AMD EPYC).", "Together these used 19 vCPU-minutes."]}}